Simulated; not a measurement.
{"formula": "Sr2NiCuAl4", "space_group": "Amm2", "property": "relaxed structure and formation energy", "method": {"name": "r²SCAN", "program": "dft", "known_error": "On alloys and other crystals with few anions or none in our tests, it missed measured formation enthalpies by 0.05 eV per atom and volumes by 1.5% on average. Its competing phases and elements may have used one too. Put on one zero, their energies agreed within 0.13 meV per atom in nine of ten, but about one magnetic run in fifty ended in another state."}, "notes": ["A learned potential took the relaxation's first steps, and DFT finished it. No distortion of lower symmetry was looked for, except any that an order of spins or orbitals brings, so the crystal may be unstable against one.", "The hull is built from a list of measured and predicted phases of these elements, in the same method. Most of those were relaxed by a learned potential and then loosely by DFT, which in a few left the potential's cell as it was.", "In our tests the cohesive energies of 22 transition metals missed by 0.4 eV per atom on average, and a compound carries its elements' errors in proportion.", "The states at the Fermi level are averaged over about 0.1 eV.", "A label such as Sr1 counts that element's sites, in the structure's order.", "Our list of phases has no other structure of this formula, so none was compared."], "values": {"formation_energy_eV_per_atom": -0.388, "energy_above_hull_meV_per_atom": 10, "cohesive_energy_eV_per_atom": 3.7, "band_gap_eV": 0.0, "states_at_fermi_level_per_eV_per_atom": 0.46, "unenhanced_sommerfeld_coefficient_mJ_per_K2_per_mol_of_atoms": 1.08, "density_g_per_cm3": 3.96, "volume_Å3_per_atom": 21.25, "magnetic_order": "none", "dimensions_of_bonding": 3, "is_polar": true, "nearest_neighbours_Å": {"Ni–Al": 2.45, "Cu–Al": 2.5, "Sr–Ni": 3.07, "Sr–Cu": 3.13}, "neighbours": {"Sr1": "3 Ni (1 at 3.07 and 2 at 3.37 Å), 10 Al (2 at 3.39, 4 at 3.43 and 4 at 3.57 Å) and 2 Sr at 3.73 Å", "Sr2": "3 Cu (1 at 3.13 and 2 at 3.33 Å), 10 Al (2 at 3.41, 4 at 3.47 and 4 at 3.61 Å) and 2 Sr at 3.73 Å", "Ni": "6 Al (2 at 2.45 and 4 at 2.48 Å) and 3 Sr (1 at 3.07 and 2 at 3.37 Å)", "Cu": "6 Al (2 at 2.50 and 4 at 2.53 Å) and 3 Sr (1 at 3.13 and 2 at 3.33 Å)", "Al1": "2 Ni at 2.48 Å, 1 Cu at 2.50 Å, 3 Al (1 at 2.62 and 2 at 2.71 Å) and 5 Sr (1 at 3.39, 2 at 3.47 and 2 at 3.57 Å)", "Al2": "1 Ni at 2.45 Å, 2 Cu at 2.53 Å, 3 Al (2 at 2.71 and 1 at 2.76 Å) and 5 Sr (1 at 3.41, 2 at 3.43 and 2 at 3.61 Å)"}, "lowest_mixture_of_other_formulas": [{"formula": "SrCuAl2", "space_group": "Cmcm", "share_of_atoms": 0.5, "formation_energy_eV_per_atom": -0.327, "structure_is_by_analogy": true}, {"formula": "Sr8Al7", "space_group": "P2_13", "share_of_atoms": 0.234, "formation_energy_eV_per_atom": -0.244, "structure_is_from": "the Materials Project"}, {"formula": "NiAl", "space_group": "Pm-3m", "share_of_atoms": 0.156, "formation_energy_eV_per_atom": -0.676, "structure_is_from": "the Materials Project"}, {"formula": "Ni3Al4", "space_group": "Ia-3d", "share_of_atoms": 0.109, "formation_energy_eV_per_atom": -0.654, "structure_is_from": "the Materials Project"}], "energy_above_that_mixture_meV_per_atom": 10}, "structure": {"cell": {"a": 7.19, "b": 4.118, "c": 11.485}, "sites": [["Sr", "2a", 0, 0, 0], ["Sr", "2b", 0.5, 0, 0.0878], ["Ni", "2a", 0, 0, 0.2673], ["Cu", "2b", 0.5, 0, 0.8154], ["Al", "4c", 0.182, 0, 0.7274], ["Al", "4c", 0.308, 0, 0.3594]], "relaxed_in": "r²SCAN", "before_relaxation": {"source": "a calculated one from the Open Quantum Materials Database", "space_group": "Amm2", "cell": {"a": 7.229, "b": 4.128, "c": 11.446}, "sites": [["Sr", "2a", 0, 0, 0], ["Sr", "2b", 0.5, 0, 0.0895], ["Ni", "2a", 0, 0, 0.268], ["Cu", "2b", 0.5, 0, 0.8159], ["Al", "4c", 0.183, 0, 0.7251], ["Al", "4c", 0.307, 0, 0.3631]]}}, "notes_on_the_results": {"notes": ["The formation energy is relative to fcc Sr (ferromagnetic in r²SCAN, unlike the real metal; the moments lower that metal by about 8 meV per Sr atom), ferromagnetic fcc Ni, fcc Cu and fcc Al.", "No moments survive from a start with parallel spins."]}, "run_times": {"relaxation_and_ground_state": ["The learned potential PET-OMat, first guess at the structure, which DFT may not use (8 atoms): 8 s on 4 vCPUs (AMD EPYC).", "r²SCAN single point, 4 runs (8 atoms): from 12 s (225 k-points, light settings) to 27 s (540 k-points) on 4 vCPUs (AMD EPYC), summing to 76 s.", "r²SCAN relaxation, 2 runs (8 atoms): 13 s (240 k-points, 5 steps) and 17 s (540 k-points, 4 steps) on 16 vCPUs (AMD EPYC).", "r²SCAN single point with band energies (8 atoms, 300 k-points, bands at 244 k-points): 17 s on 16 vCPUs (AMD EPYC).", "Together these used 18 vCPU-minutes."]}}